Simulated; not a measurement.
{"formula": "Gd4Mo4O11", "space_group": "Pbam", "property": "magnetic ground state among collinear orders", "method": {"name": "r²SCAN+U (U = 2.7 eV on Mo)", "program": "dft", "known_error": "On oxides and halides with a U in our tests, it told rightly whether a magnet has a net moment or is an antiferromagnet in 158 of 184, missed measured ordered moments by 0.3 μB on average, and gave an order to 10 of 11 that really have none. Its competing phases and elements may have used one too. Put on one zero, their energies agreed within 0.13 meV per atom in nine of ten, but about one magnetic run in fifty ended in another state."}, "notes": ["The moments are spins alone, and a site's is that within a sphere whose radius is about 0.4 of its atom's shortest bond. That holds only a third to three quarters of a 4d or 5d ion's spin.", "A label such as Gd1 counts that element's sites, in the structure's order.", "The gap in r²SCAN+U may be too narrow, but a U on Mo or W can also open a gap in a crystal that is really a metal."], "caution": "Some of these results are doubtful; see the notes after them.", "structure": {"cell": {"a": 10.895, "b": 16.175, "c": 5.854}, "sites": [["Gd", "4g", 0.0821, 0.0975, 0], ["Gd", "4g", 0.179, 0.7755, 0], ["Gd", "4h", 0.1026, 0.2365, 0.5], ["Gd", "4h", 0.1134, 0.9209, 0.5], ["Mo", "4g", 0.0988, 0.4278, 0], ["Mo", "4h", 0.0938, 0.4335, 0.5], ["Mo", "8i", 0.1363, 0.5877, 0.2513], ["O", "4e", 0, 0, 0.2533], ["O", "4g", 0.0463, 0.6578, 0], ["O", "4g", 0.2334, 0.5203, 0], ["O", "4h", 0.0415, 0.6559, 0.5], ["O", "4h", 0.2339, 0.521, 0.5], ["O", "8i", 0.0343, 0.8267, 0.2514], ["O", "8i", 0.1928, 0.3609, 0.259], ["O", "8i", 0.2292, 0.174, 0.2383]], "relaxed_in": "r²SCAN+U (U = 2.7 eV on Mo)", "starting_structure": "a measured one from the Crystallography Open Database"}, "values": {"magnetic_order": "antiferromagnetic", "kind_of_order_is_decided_in_this_method": true, "net_moment_μB_per_formula_unit": 0.0, "site_moments_μB": {"Gd1": [6.86, -6.86], "Gd2": [6.86, -6.86], "Gd3": [6.86, -6.86], "Gd4": [6.85, -6.85], "Mo1": [1.49, -1.49], "Mo2": [1.35, -1.35], "Mo3": [1.29, -1.29], "O8": [0.03, -0.03]}, "list_of_orders": [{"order": "the ground state's order (spins opposed in half of the Mo2–Mo3 pairs at 2.89 Å, all of the Mo3–Mo3 pairs at 3.99 Å, half of the Mo1–Mo3 pairs at 6.37 Å and all of the Gd4–Gd4 pairs at 3.49 Å)", "energy_meV_per_magnetic_atom": -40}, {"order": "spins opposed in half of the Mo2–Mo3 pairs at 2.89 Å, all of the Mo3–Mo3 pairs at 3.99 Å, half of the Mo1–Mo3 pairs at 6.37 Å and none of the Gd4–Gd4 pairs at 3.49 Å", "energy_meV_per_magnetic_atom": -37}, {"order": "spins opposed in half of the Mo2–Mo3 pairs at 2.89 Å, half of the Mo3–Mo3 pairs at 3.99 Å, half of the Mo1–Mo3 pairs at 6.37 Å and all of the Gd4–Gd4 pairs at 3.49 Å", "energy_meV_per_magnetic_atom": -20}, {"order": "spins opposed in all of the Mo2–Mo3 pairs at 2.89 Å, none of the Mo3–Mo3 pairs at 3.99 Å, half of the Mo1–Mo3 pairs at 6.37 Å and all of the Gd4–Gd4 pairs at 3.49 Å", "energy_meV_per_magnetic_atom": -0.2}, {"order": "spins opposed in all of the Mo2–Mo3 pairs at 2.89 Å, none of the Mo3–Mo3 pairs at 3.99 Å, all of the Mo1–Mo3 pairs at 6.37 Å and none of the Gd4–Gd4 pairs at 3.49 Å", "energy_meV_per_magnetic_atom": 0}]}, "ground_state": {"method": "r²SCAN+U", "program": "dft", "energy_above_hull_meV_per_atom": 112}, "notes_on_the_results": {"notes": ["By their coarse meshes of k-points, the list's energies can be several meV off.", "The lowest calculated mixture of competing phases rests on the fitted energy of Mo, with which that metal's compounds are usually off by 0.1 eV for each of its atoms, and seldom by over 0.3. Alloys and other metal-rich compounds of Mo are left out in r²SCAN+U, and one of them might lower the mixture.", "Mo spins are opposed in all of the Mo3–Mo3 pairs at 2.91 Å and in half of the Mo2–Mo3 pairs at 2.92 Å. Gd spins are opposed in all of the Gd3–Gd4 pairs at 3.47 Å and in half of the Gd1–Gd2 pairs at 3.51 Å.", "This is the lowest state found from 96 collinear starts. The list's distances and energies, per Gd or Mo atom, are from rougher runs with fewer k-points, on the structure relaxed from parallel spins. With the two compared states relaxed and with the full k-points, this state lies 65 meV per Gd or Mo atom below the state that parallel spins led to. Some spins of a parallel start turned over by themselves, so there is no relaxed parallel state to compare with. The list leaves out further states, from −18.3 up.", "In its magnetic order, a distortion shifts atoms by up to 0.04 Å, which is averaged out in the structure that is given. Before that averaging, half of Mo3 has 5 O at 2.03 to 2.13 Å and half has 5 O at 2.02 to 2.12 Å; Gd4 has 7 O (5 at 2.27 to 2.32 and 2 at 2.70 to 2.74 Å).", "The electrons with a U may settle in several states, and this is the lowest that a search found in this cell.", "A U works against bonds between atoms of Mo or W, and favours moments in their place: in our tests with r²SCAN, it removed the pairs of MoO₂'s measured structure, and took the real La₂Mo₂O₇ from 9 to 67 meV per atom above the hull. Here such atoms have moments and lie near enough to bond, so those moments, the structure and any gap may be false, and the crystal may seem more stable than it is."]}}